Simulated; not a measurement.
{"formula": "Ba2InSbSe5", "space_group": "Cmc2_1", "property": "relaxed structure and ground state", "method": {"name": "r²SCANh", "program": "dft", "in_general": "The crystal is relaxed with density functional theory in a plane-wave PAW code, using r²SCANh, a hybrid of r²SCAN with a tenth of exact exchange, with spin. DFT starts from a learned potential's guess (PET-MAD or PET-OMat) where that lies near the starting structure, and from the starting structure too where the guess goes far. A few collinear magnetic orders are tried wherever a moment survives, and the relaxation keeps the starting symmetry unless such an order lowers it. All this is at 0 K, for perfectly ordered crystals, without zero-point energy, spin–orbit coupling, a Hubbard U or long-range dispersion forces. Here r²SCAN relaxes each crystal first and searches its magnetic orders. r²SCANh then relaxes it again on a coarser k-mesh, and its energy is corrected to the usual mesh by the change that r²SCAN shows between the two. That leaves an error of about 2 meV per atom in an insulator, and up to 20 in a metal. Where both functionals give a crystal no moments and a gap of over 0.15 eV, and r²SCAN shows that the coarser mesh displaces its structure, that is corrected in the same way."}, "structure": {"cell": {"a": 4.313, "b": 19.195, "c": 13.261}, "sites": [["Ba", "4a", 0, 0.1131, 0], ["Ba", "4a", 0, 0.1294, 0.3799], ["In", "4a", 0, 0.4387, 0.2416], ["Sb", "4a", 0, 0.2186, 0.6654], ["Se", "4a", 0, 0.043, 0.6324], ["Se", "4a", 0, 0.2826, 0.0258], ["Se", "4a", 0, 0.3115, 0.3194], ["Se", "4a", 0, 0.3528, 0.6876], ["Se", "4a", 0, 0.4968, 0.9101]], "relaxed_in": "r²SCANh", "starting_structure": "a measured one from the Crystallography Open Database", "before_relaxation": {"space_group": "Cmc2_1", "cell": {"a": 4.305, "b": 18.968, "c": 13.034}, "sites": [["Ba", "4a", 0, 0.1133, 0], ["Ba", "4a", 0, 0.128, 0.3789], ["In", "4a", 0, 0.4389, 0.238], ["Sb", "4a", 0, 0.2205, 0.6642], ["Se", "4a", 0, 0.0442, 0.6281], ["Se", "4a", 0, 0.2834, 0.0225], ["Se", "4a", 0, 0.3099, 0.3173], ["Se", "4a", 0, 0.3561, 0.6868], ["Se", "4a", 0, 0.4982, 0.9101]]}}, "values": {"volume_Å3_per_atom": 30.5, "density_g_per_cm3": 5.48, "formation_energy_eV_per_atom": -1.427, "band_gap_eV": 1.63, "least_direct_gap_eV": 2.15, "magnetic_order": "none"}, "measured": ["Measured at 153 K: a = 4.305 Å, b = 18.968 Å and c = 13.034 Å (Hao et al., Journal of Solid State Chemistry, 2012; COD 1562734). The relaxed volume is 3.1% larger. In the measured cell, the relaxed fractional coordinates put every atom within 0.07 Å of its measured place."], "notes_on_the_results": {"notes": ["Relaxed Ba₂InSbSe₅: space group Cmc2_1, 18 atoms in the primitive cell, 30.50 Å³ per atom, 5.48 g/cm³", "Neighbours: Ba1 and Ba2 have 8 Se at 3.27 to 3.74 Å. In has 4 Se (1 at 2.55, 2 at 2.62 and 1 at 2.65 Å) [InSe₄ tetrahedron, angles 96 to 115°]. Sb has 6 Se (5 at 2.59 to 3.03 and 1 at 3.40 Å). Se1 has 2 In at 2.62 Å (111° apart), 1 Sb at 3.40 Å and 2 Ba at 3.47 and 3.74 Å. Se2 has 2 Sb at 2.84 Å (99° apart) and 3 Ba (1 at 3.27 and 2 at 3.35 Å). Se3 has 1 In at 2.65 Å, 2 Sb at 3.03 Å and 3 Ba (2 at 3.53 and 1 at 3.59 Å). Se4 has 1 Sb at 2.59 Å and 4 Ba at 3.36 Å. Se5 has 1 In at 2.55 Å and 4 Ba (2 at 3.27 and 2 at 3.33 Å). The shortest In–Sb distance is 3.85 Å.", "Formation energy: −1.427 eV per atom, from bcc Ba (space group Im-3m), tetragonal In (space group I4/mmm), rhombohedral Sb (space group R-3m) and trigonal Se (space group P3_121).", "Magnetism: no moments.", "r²SCAN had relaxed the crystal to 30.60 Å³ per atom.", "Band gap (r²SCANh): 1.63 eV, indirect, from a point near k = (0.27, 0.95, 0.01) to Γ. The least direct gap is 2.15 eV, at Γ. On this structure r²SCAN's gap is 1.18 eV, and its least direct gap is 1.66 eV. Here k is in the reciprocal axes of the conventional cell."]}, "run_times": {"this_calculation": ["r²SCAN single point, 4 runs (18 atoms): from 42 s (10 k-points) to 2.6 min (80 k-points) on 4 vCPUs, summing to 5.3 min.", "r²SCAN relaxation (18 atoms, 20 k-points, 7 steps): 13 s on 16 vCPUs (AMD EPYC).", "r²SCANh relaxation (18 atoms, 10 k-points, 8 steps): 92 s on 16 vCPUs (AMD EPYC).", "r²SCAN single point with band energies, 3 runs (18 atoms, 20 k-points): from 13 s (bands at 30 k-points) to 17 s (bands at 49 k-points) on 16 vCPUs (AMD EPYC), summing to 43 s.", "r²SCANh single point with band energies (18 atoms, 24 k-points, bands at 2 k-points): 55 s on 32 vCPUs (AMD EPYC).", "Together these used 90 vCPU-minutes."]}}